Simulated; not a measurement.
{"formula": "CoPd5", "space_group": "P-62m", "property": "magnetic moments under pressure", "method": {"name": "r²SCAN, from cells of slightly less and more volume with the shape and atoms relaxed, at 0 K", "program": "dft", "known_error": "In our tests of r²SCAN on three strongly magnetic metals, the net moment's fall with pressure was within 12% of the measured one in two of them, but three times too small in YFe₂, and in 29 crystals whose d ln m/d ln V was 1 or more, another meta-GGA found no magnetic order in half, and typically differed by a factor of two in the rest."}, "notes": ["The remaining notes are on the crystal's structure and ground state.", "r²SCAN puts the magnetic metals Cr, Fe and Co too low in energy beside many of their compounds, so one that has been made can seem unstable, most of all where that element is among its competing phases.", "r²SCAN can give a metal moments that are too large, or that the real one lacks, and can choose the wrong order."], "caution": "Some of these results are doubtful; see the notes after them.", "values": {"log_moment_slope_with_log_volume": 0.0, "hydrostatic_bulk_modulus_GPa": 182}, "structure": {"cell": {"a": 4.73, "c": 4.487}, "sites": [["Co", "1a", 0, 0, 0], ["Pd", "2c", "1/3", "2/3", 0], ["Pd", "3g", 0.3262, 0, 0.5]], "relaxed_in": "r²SCAN", "starting_structure": "a calculated one from the Alexandria database"}, "ground_state": {"method": "r²SCAN", "program": "dft", "energy_above_hull_meV_per_atom": 44, "magnetic_order": "ferromagnetic"}, "notes_on_the_results": {"notes": ["With 2% less and more volume (steps of 0.02 in ln V), and the shape and atoms relaxed, in the same magnetic order, the pressure changes by +3.83 and −3.44 GPa, which is a bulk modulus of 182 GPa. Each 1% of volume changes a by 0.32% and c by 0.36%.", "The integral of the spin density's size, which is 0.72 μB per atom, changes by −0.01% when squeezed and by 0.00% when stretched, so d ln m/d ln V is 0.00. The net moment changes by +0.001 and −0.001 μB per formula unit.", "Its elastic constants didn't settle whether the structure is mechanically stable, and these results are for it with its symmetry kept.", "The remaining notes are on the crystal's structure and ground state.", "Another structure of this formula, one from Alexandria in space group Cmmm, lies 39 meV per atom below the crystal."]}, "run_times": {"this_property": ["r²SCAN relaxation in a fixed cell, 7 runs (6 atoms, 11×11×11 k-mesh, spin-polarised): from 35 s to 65 s (both of those: 1 step) on 16 vCPUs, summing to 6.1 min."]}}